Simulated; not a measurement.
{"formula": "Ti2PdCu2Zn2", "space_group": "R-3m", "property": "a calculation that gave no result", "of": {"calculation": "magnetocrystalline anisotropy", "settings": {"functional": "r2SCAN", "self-consistent": false}}, "method": {"name": "magnetocrystalline anisotropy, for the crystal as relaxed in r²SCAN", "program": "dft"}, "notes": ["The remaining notes are on the crystal's structure and ground state.", "r²SCAN can give a metal moments that are too large, or that the real one lacks, and can choose the wrong order."], "caution": "The crystal's structure or ground state is in some doubt; see the notes after the results.", "structure": {"cell": {"a": 4.266, "c": 18.49}, "sites": [["Ti", "6c", 0, 0, 0.4327], ["Pd", "3a", 0, 0, 0], ["Cu", "6c", 0, 0, 0.1523], ["Zn", "6c", 0, 0, 0.2879]], "relaxed_in": "r²SCAN", "starting_structure": "a calculated one from the Alexandria database"}, "ground_state": {"method": "r²SCAN", "program": "dft", "energy_above_hull_meV_per_atom": 82, "magnetic_order": "antiferromagnetic"}, "notes_on_the_results": {"notes": ["The anisotropy is not settled, since the spins' response to spin–orbit coupling could not be solved.", "The remaining notes are on the crystal's structure and ground state.", "In its magnetic order, a distortion strains the crystal by up to 0.4%, which is averaged out in the structure that is given."]}, "run_times": {"this_calculation": ["r²SCAN single point with force-theorem magnetic anisotropy, stopped by an error (14 atoms, 250 k-points, spin-polarised): 51 s on 16 vCPUs (AMD EPYC)."]}}